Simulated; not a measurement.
{"formula": "Cs3Fe2Br9", "space_group": "P6_3/mmc", "property": "band gap", "method": {"name": "HSE06, without phonons or spin–orbit coupling", "program": "dft", "known_error": "In our tests on 44 magnetic insulators of 3d metals, HSE06 missed the measured gap, mostly an edge of absorption, by 0.7 eV on average, and was usually too wide."}, "notes": ["Whether the gap is direct is judged in the zone of the magnetic cell, which is twice as large as the crystal's primitive cell and folds its bands.", "Excitations within a partly filled d shell can absorb light far below this gap.", "The remaining notes are on the crystal's structure and ground state.", "r²SCAN+U+rVV10 can choose the wrong magnetic order, or give one to a crystal that really has none."], "structure": {"cell": {"a": 7.524, "c": 18.628}, "sites": [["Cs", "2b", 0, 0, 0.25], ["Cs", "4f", "1/3", "2/3", 0.0802], ["Fe", "4f", "1/3", "2/3", 0.6548], ["Br", "6h", 0.5113, 0.0226, 0.25], ["Br", "12k", 0.1715, 0.343, 0.5875]], "relaxed_in": "r²SCAN+U+rVV10 (U = 2.5 eV on Fe)", "starting_structure": "a measured one from the Crystallography Open Database"}, "values": {"band_gap_eV": 2.54, "gap_type": "direct", "least_direct_gap_eV": 2.54, "sizes_of_the_largest_moments_within_atomic_spheres_μB": {"Fe": 4.03, "Br": 0.14}}, "ground_state": {"method": "r²SCAN+U+rVV10", "program": "dft", "energy_above_hull_meV_per_atom": 0, "band_gap_eV": 1.84, "magnetic_order": "antiferromagnetic"}, "run_times": {"this_property": ["HSE06 single point with band energies (56 atoms, 4 k-points, bands at 3 k-points, spin-polarised): 2.2 min on 32 vCPUs (AMD EPYC)."]}}